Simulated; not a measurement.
{"formula": "SrVO2(PO4)", "space_group": "P2_1/c", "property": "spin–orbit splittings at the band edges", "method": {"name": "r²SCAN with spin–orbit coupling", "program": "dft", "known_error": "In our tests on 11 semiconductors with no atom heavier than tellurium, r²SCAN's split-off energies were typically 5% under the measured ones (in Carrier and Wei, arXiv:cond-mat/0403409), while its gaps are usually too narrow, and its spin splittings have had only one test against measurement (Sakano et al., arXiv:1205.3005)."}, "notes": ["The bands, and so the gap, were made self-consistent with spin–orbit coupling, with no atom moved.", "The crystal has an inversion, which with time reversal keeps every level twofold, so no band's spins are split.", "Coordinates of k are in the reciprocal axes of the conventional cell.", "The remaining notes are on the crystal's structure and ground state.", "In our tests on thirteen oxides of pentavalent V, the gap in r²SCAN was from 13% narrower than the measured one to 30% wider, and more often wider."], "values": {"r²SCAN_gap_without_the_coupling_eV": 2.78, "r²SCAN_gap_with_the_coupling_eV": 2.78, "valence_top_at": "Γ", "conduction_bottom_at": "zone-boundary point k = (0.5, 0, 0)", "valence_spin_splitting_meV": 0, "valence_spin_splitting_coefficient_α_eV_Å": 0, "conduction_spin_splitting_meV": 0, "conduction_spin_splitting_coefficient_α_eV_Å": 0}, "structure": {"cell": {"a": 5.49, "b": 9.8, "c": 8.494, "beta": 91.06}, "sites": [["Sr", "4e", 0.1467, 0.1875, 0.4249], ["V", "4e", 0.3379, 0.59, 0.4117], ["P", "4e", 0.3363, 0.608, 0.7852], ["O", "4e", 0.0817, 0.635, 0.3295], ["O", "4e", 0.1184, 0.578, 0.885], ["O", "4e", 0.2571, 0.6618, 0.6183], ["O", "4e", 0.3105, 0.0734, 0.9673], ["O", "4e", 0.4741, 0.031, 0.2702], ["O", "4e", 0.4924, 0.2169, 0.6411]], "relaxed_in": "r²SCAN", "starting_structure": "a measured one from the Crystallography Open Database"}, "ground_state": {"method": "r²SCAN", "program": "dft", "energy_above_hull_meV_per_atom": 0, "magnetic_order": "none"}, "notes_on_the_results": {"notes": ["Without the coupling, neither edge is a threefold level that lies clear of the other bands, so no split-off energy is given."]}, "run_times": {"this_property": ["r²SCAN+SOC single point with band energies (36 atoms, 24 k-points, with a search for the band edges over many further k-points): 21 min on 16 vCPUs (AMD EPYC)."]}}